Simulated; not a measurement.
{"material": "amorphous SiO₂/largely crystalline HfO₂ with an oxide layer of 75% In and 25% Ho", "family": "dipole layers between amorphous silica and largely crystalline hafnia", "design": {"dopant": "Ho", "codopant": "In", "share": 75}, "added_cations_1e14_per_cm2": {"Ho": 1.81, "In": 5.44}, "method": "Learned potentials made this structure. NEP89 quenched the two films, and PET-MAD relaxed them, and then, with every mass set to 25 u, melted the middle of the stack at 5000 K, held it at 3200 K for 4.5 ps, cooled it to 1400 K in 9 ps and then to 100 K, and relaxed it. r²SCAN in our DFT code at 500 eV (PAW, Γ point, dipole correction) then relaxed it for up to 12 steps, towards 0.12 eV/Å. Atoms tagged 0 stayed where the potentials put them, and those tagged 2 moved as one body. The undoped stacks' and crystalline oxides' values were calculated beforehand in our DFT code, with the same PAW files. A threshold shift is the vacuum step of a blank, which is the same stack with a layer of HfO₂, less this stack's. The learned potential is poor for open 4f shells, so it melted Y in place of Ho, and only the DFT relaxation tells the two apart. There Ho is trivalent, with its 4f electrons held in the core, so their levels are left out of the gap.", "check_against_measurements": "This method missed its check: for six elements, differences between mean shifts were 0.32 V off, where 0.25 was allowed and predicting no change gives 0.44. That supports a large change's direction, and not its size. The other quantities are unchecked. No measured shift was compared for Ho. No measured shift was compared for In.", "limits": "There is no silicon channel, gate metal or fixed charge, and the layer was put at the interface by hand. The potentials have no explicit long-range electrostatics. PET-MAD's energies favour large dipoles more than r²SCAN's do, so it probably exaggerates differences between layers. The slab's free faces can set its gap. The melt's height is fixed by an assumed volume for each oxide, which the added thickness mostly repeats.", "note": "This is one small glass. Its step scatters from glass to glass by 0.6 to 1.2 V, depending on the layer, so only the mean of many is a prediction. A state's shares are as our DFT code divides it among the atoms, and another division would give other shares.", "caution": "Some of these results are doubtful; see the notes after them.", "zero_of_the_shifts": "The blank only adds HfO₂ to HfO₂, which should shift nothing, yet its vacuum step lies 0.26 ± 0.05 V from that of the stack with no layer, for an unknown cause. So the zero of these shifts is unsure by about that much, and those from the blank were mostly more negative than the measured ones. This layer's mean shift is negative from the blank and positive from the stack with no layer, so the calculation doesn't show which way it moves a threshold.", "threshold_shift_of_all_cells_V": {"mean": -0.193, "standard_error": 0.067, "cells": 126, "mean_from_the_stack_with_no_layer": 0.059}, "r2SCAN": {"vacuum_step_hafnia_less_silica_eV": -2.002, "slab_gap_eV": 2.312, "highest_filled_state_shares": {"O": 0.94, "Si": 0.01, "Hf": 0.0, "In": 0.02, "Ho": 0.03}, "lowest_empty_state_shares": {"O": 0.51, "Si": 0.02, "Hf": 0.05, "In": 0.41, "Ho": 0.01}, "threshold_shift_V": 1.026, "largest_force_left_eV_per_angstrom": 0.067, "dopants": {"Ho": {"effective_coordination_number": 5.09, "oxygen_bond_angstrom": 2.263, "share_of_its_oxygens_on_Si": 0.27, "share_of_its_oxygens_on_Hf": 0.64}, "In": {"effective_coordination_number": 4.79, "oxygen_bond_angstrom": 2.115, "share_of_its_oxygens_on_Si": 0.38, "share_of_its_oxygens_on_Hf": 0.65}}, "Si_O_Si_bridges": 43, "oxygens_on_one_Si": 10, "O_O_bonds": 0}, "structure_from_the_learned_potentials": {"cell_angstrom": [10.5, 10.5, 29.0], "elements": "O O O O O O Si O Si Si Si O O O O O Si Si Si O O O O O O Si Si Si O O O Si O O O O Si O O O O Si O O O O Si Si O O Si Si O O Si O O O O O Si Si Si Si O O O Si O O O Si O O Hf O O Hf O Hf O O O Hf O Hf O O O O Hf O Hf Hf Hf Hf O O O O O O Hf O O O Hf O Hf O O O O Hf O O Hf Hf O O O Hf O O Hf O Hf O O O Hf Hf O O O Hf Hf O O O O Hf O O O O In In O In O O Ho O In O In O Ho O O In O O", "tags": "10111001101101000101001001100010000101111001000010001111001111100101010121112212222122111221211121121122211112112222121221122112211122122111222111111111111111111111", "positions_angstrom": [[7.998, 4.821, 11.456], [5.072, 6.774, 6.429], [7.152, 5.286, 9.039], [9.255, 6.749, 12.943], [1.338, 8.211, 11.831], [7.881, 7.636, 6.091], [1.552, 8.604, 6.434], [5.219, 6.825, 9.954], [4.148, 5.631, 9.827], [4.148, 9.952, 6.266], [8.028, 10.313, 11.477], [2.949, 6.2, 10.707], [2.979, 3.093, 6.336], [4.922, 2.155, 11.812], [3.766, 5.393, 8.158], [9.77, 1.144, 8.523], [4.413, 2.364, 6.567], [6.267, 8.558, 13.338], [8.202, 1.289, 8.927], [4.818, 4.431, 10.723], [1.189, 4.68, 7.918], [5.832, 3.13, 6.259], [0.721, 0.038, 12.731], [2.469, 7.542, 7.298], [9.342, 5.638, 5.37], [1.543, 6.69, 11.31], [3.498, 1.41, 11.558], [9.357, 4.074, 5.817], [6.7, 7.83, 8.283], [0.802, 9.751, 7.297], [0.694, 6.684, 9.927], [0.252, 5.694, 8.779], [4.373, 0.968, 5.719], [9.897, 6.681, 7.778], [2.63, 5.498, 5.835], [7.804, 7.219, 10.628], [3.447, 0.871, 8.72], [8.417, 1.173, 12.211], [0.717, 9.987, 9.972], [9.955, 0.917, 16.224], [1.178, 5.674, 12.497], [7.42, 2.819, 6.539], [1.883, 1.278, 8.537], [6.23, 3.802, 13.221], [0.444, 3.66, 5.729], [4.423, 2.023, 8.156], [1.805, 4.212, 6.461], [0.62, 0.262, 8.537], [6.775, 9.563, 12.169], [3.784, 10.035, 7.859], [9.432, 7.019, 6.238], [6.34, 7.835, 6.705], [6.69, 6.974, 12.971], [9.757, 4.65, 9.538], [6.743, 6.806, 9.49], [2.273, 2.425, 11.268], [8.34, 2.939, 5.131], [7.462, 1.465, 7.472], [2.127, 10.024, 15.05], [3.726, 0.479, 10.253], [4.863, 3.721, 12.232], [8.217, 4.347, 9.81], [1.877, 0.487, 13.818], [3.541, 6.37, 6.884], [8.438, 3.956, 7.215], [7.677, 0.121, 9.884], [2.795, 9.296, 5.561], [7.987, 6.489, 12.079], [5.598, 9.187, 6.141], [9.309, 9.314, 11.557], [0.24, 7.899, 5.695], [0.418, 9.518, 11.504], [7.737, 3.07, 21.851], [3.529, 6.498, 18.216], [2.293, 6.379, 19.737], [6.435, 1.545, 19.49], [7.736, 10.071, 21.851], [3.898, 1.316, 22.348], [3.713, 4.854, 20.234], [1.233, 6.565, 23.443], [7.781, 1.318, 23.808], [10.265, 6.567, 22.049], [10.264, 3.067, 22.051], [7.809, 3.065, 19.755], [2.528, 4.816, 23.819], [1.233, 3.065, 23.444], [0.694, 6.849, 18.663], [5.904, 2.151, 16.539], [8.878, 1.212, 20.221], [7.78, 4.817, 23.806], [6.488, 3.064, 23.438], [3.269, 8.342, 20.055], [9.15, 4.816, 22.336], [2.606, 3.053, 19.762], [4.863, 4.983, 18.197], [7.373, 10.037, 19.689], [0.087, 1.316, 23.864], [4.842, 8.082, 16.407], [9.331, 8.062, 16.214], [5.341, 1.315, 23.869], [0.672, 9.629, 18.791], [10.143, 3.765, 13.492], [1.234, 10.064, 23.444], [0.086, 4.817, 23.865], [2.487, 6.569, 21.862], [3.684, 4.161, 13.209], [10.17, 2.733, 15.26], [5.444, 4.983, 16.322], [5.041, 1.278, 18.054], [10.263, 10.065, 22.052], [6.238, 8.35, 20.026], [3.708, 1.292, 20.237], [5.011, 10.065, 22.056], [6.487, 6.564, 23.437], [2.528, 1.319, 23.82], [5.34, 8.314, 23.869], [4.758, 8.387, 18.344], [9.151, 1.316, 22.336], [1.341, 1.596, 19.241], [2.486, 3.07, 21.86], [7.738, 6.569, 21.851], [7.436, 6.548, 19.744], [9.075, 2.996, 18.197], [2.528, 8.318, 23.817], [3.9, 8.315, 22.346], [8.818, 8.271, 20.069], [9.831, 8.207, 18.193], [5.34, 4.815, 23.869], [7.78, 8.317, 23.805], [8.88, 4.87, 20.233], [2.356, 10.25, 19.673], [6.559, 3.652, 15.269], [0.086, 8.314, 23.866], [5.012, 3.065, 22.056], [3.925, 3.108, 18.222], [6.488, 10.064, 23.438], [9.151, 8.315, 22.335], [1.294, 4.522, 19.424], [6.446, 4.569, 19.423], [6.082, 6.738, 18.208], [5.012, 6.564, 22.054], [3.898, 4.815, 22.347], [2.486, 10.072, 21.861], [3.565, 10.221, 18.105], [7.963, 2.742, 9.751], [8.584, 9.971, 18.025], [8.608, 9.964, 15.723], [10.106, 4.884, 18.231], [7.883, 5.132, 15.345], [1.721, 3.673, 12.76], [8.596, 6.446, 18.086], [4.714, 8.572, 13.565], [6.976, 6.898, 16.123], [7.151, 8.89, 14.742], [8.253, 3.083, 12.709], [3.23, 0.597, 12.927], [3.275, 8.291, 14.992], [8.194, 2.466, 14.804], [0.016, 6.107, 14.552], [0.144, 4.375, 16.25], [1.772, 6.985, 15.09], [10.05, 1.047, 18.368], [6.048, 9.979, 18.105], [1.38, 2.003, 14.322]]}, "structure_after_r2SCAN": {"cell_angstrom": [10.5, 10.5, 29.0], "elements": "O O O O O O Si O Si Si Si O O O O O Si Si Si O O O O O O Si Si Si O O O Si O O O O Si O O O O Si O O O O Si Si O O Si Si O O Si O O O O O Si Si Si Si O O O Si O O O Si O O Hf O O Hf O Hf O O O Hf O Hf O O O O Hf O Hf Hf Hf Hf O O O O O O Hf O O O Hf O Hf O O O O Hf O O Hf Hf O O O Hf O O Hf O Hf O O O Hf Hf O O O Hf Hf O O O O Hf O O O O In In O In O O Ho O In O In O Ho O O In O O", "tags": "10111001101101000101001001100010000101111001000010001111001111100101010121112212222122111221211121121122211112112222121221122112211122122111222111111111111111111111", "positions_angstrom": [[7.965, 4.752, 11.388], [5.072, 6.774, 6.429], [7.107, 5.242, 8.976], [9.159, 6.719, 12.874], [1.33, 8.162, 11.835], [7.881, 7.636, 6.091], [1.552, 8.604, 6.434], [5.196, 6.786, 9.951], [4.12, 5.598, 9.811], [4.148, 9.952, 6.266], [7.957, 10.113, 11.349], [2.936, 6.122, 10.742], [2.979, 3.093, 6.336], [4.872, 2.062, 11.73], [3.766, 5.393, 8.158], [9.77, 1.144, 8.523], [4.413, 2.364, 6.567], [6.081, 8.369, 13.09], [8.202, 1.289, 8.927], [4.789, 4.345, 10.615], [1.189, 4.68, 7.918], [5.832, 3.13, 6.259], [0.631, -0.008, 12.663], [2.469, 7.542, 7.298], [9.342, 5.638, 5.37], [1.522, 6.634, 11.316], [3.448, 1.321, 11.511], [9.357, 4.074, 5.817], [6.7, 7.83, 8.283], [0.802, 9.751, 7.297], [0.705, 6.68, 9.918], [0.252, 5.694, 8.779], [4.373, 0.968, 5.719], [9.897, 6.681, 7.778], [2.63, 5.498, 5.835], [7.784, 7.132, 10.578], [3.447, 0.871, 8.72], [8.256, 0.917, 12.209], [0.716, 9.951, 9.947], [9.851, 0.664, 15.841], [1.088, 5.596, 12.46], [7.42, 2.819, 6.539], [1.883, 1.278, 8.537], [6.196, 3.703, 13.032], [0.444, 3.66, 5.729], [4.423, 2.023, 8.156], [1.805, 4.212, 6.461], [0.62, 0.262, 8.537], [6.675, 9.301, 11.903], [3.784, 10.035, 7.859], [9.432, 7.019, 6.238], [6.34, 7.835, 6.705], [6.566, 6.766, 12.874], [9.744, 4.648, 9.513], [6.708, 6.762, 9.45], [2.234, 2.337, 11.198], [8.34, 2.939, 5.131], [7.462, 1.465, 7.472], [2.048, 9.889, 14.924], [3.702, 0.387, 10.224], [4.807, 3.636, 12.109], [8.203, 4.342, 9.753], [1.81, 0.407, 13.74], [3.541, 6.37, 6.884], [8.438, 3.956, 7.215], [7.666, 0.056, 9.787], [2.795, 9.296, 5.561], [7.916, 6.368, 12.013], [5.598, 9.187, 6.141], [9.282, 9.176, 11.446], [0.24, 7.899, 5.695], [0.381, 9.443, 11.451], [7.436, 2.8, 21.41], [3.266, 6.233, 17.769], [2.05, 6.121, 19.298], [6.14, 1.254, 19.193], [7.436, 9.801, 21.411], [3.598, 1.046, 21.908], [3.444, 4.59, 19.798], [0.932, 6.295, 23.003], [7.48, 1.048, 23.368], [9.964, 6.297, 21.609], [9.963, 2.797, 21.611], [7.498, 2.79, 19.302], [2.227, 4.546, 23.379], [0.932, 2.795, 23.003], [0.412, 6.589, 18.306], [5.798, 2.031, 16.398], [8.609, 0.946, 19.782], [7.479, 4.547, 23.366], [6.187, 2.794, 22.997], [3.013, 8.069, 19.644], [8.85, 4.546, 21.895], [2.321, 2.804, 19.318], [4.589, 4.712, 17.704], [7.114, 9.77, 19.258], [-0.214, 1.045, 23.423], [4.688, 7.829, 16.009], [9.21, 7.807, 15.789], [5.04, 1.044, 23.429], [0.397, 9.373, 18.425], [10.04, 3.531, 13.235], [0.933, 9.794, 23.003], [-0.214, 4.547, 23.425], [2.186, 6.299, 21.422], [3.632, 4.066, 13.092], [10.042, 2.559, 15.015], [5.246, 4.817, 15.872], [4.77, 1.035, 17.735], [9.962, 9.795, 21.612], [5.967, 8.088, 19.598], [3.445, 1.04, 19.788], [4.71, 9.795, 21.616], [6.186, 6.294, 22.996], [2.227, 1.049, 23.38], [5.039, 8.044, 23.428], [4.508, 8.13, 17.927], [8.85, 1.046, 21.896], [1.084, 1.329, 18.811], [2.185, 2.8, 21.42], [7.437, 6.299, 21.41], [7.145, 6.291, 19.311], [8.792, 2.735, 17.755], [2.227, 8.048, 23.377], [3.599, 8.045, 21.906], [8.538, 8.02, 19.656], [9.591, 7.959, 17.79], [5.04, 4.545, 23.428], [7.479, 8.047, 23.365], [8.584, 4.598, 19.795], [2.098, 9.98, 19.24], [6.491, 3.438, 15.053], [-0.215, 8.044, 23.425], [4.711, 2.795, 21.616], [3.614, 2.857, 17.772], [6.187, 9.794, 22.998], [8.85, 8.045, 21.895], [1.01, 4.272, 19.056], [6.163, 4.283, 18.954], [5.804, 6.464, 17.805], [4.711, 6.294, 21.614], [3.598, 4.545, 21.907], [2.185, 9.801, 21.421], [3.306, 9.939, 17.693], [7.977, 2.715, 9.788], [8.33, 9.707, 17.578], [8.492, 9.738, 15.293], [9.807, 4.646, 17.892], [7.801, 4.9, 15.174], [1.66, 3.596, 12.674], [8.313, 6.249, 17.669], [4.515, 8.375, 13.198], [6.756, 6.669, 15.749], [6.9, 8.746, 14.503], [8.153, 2.882, 12.471], [3.177, 0.506, 12.872], [3.099, 8.117, 14.657], [8.082, 2.247, 14.564], [-0.136, 6.012, 14.474], [0.023, 4.206, 15.981], [1.614, 6.858, 15.023], [9.788, 0.791, 17.964], [5.785, 9.75, 17.71], [1.366, 1.926, 14.25]]}, "notes_on_the_results": {"known_limit": "Where our DFT code holds a lanthanide's 4f shell in the core, it uses pslibrary's PAW files with an added f projector. That projector was set by agreement with VASP, so a repeat in VASP isn't wholly independent. "}, "run_times": ["melt and quench of 2 cells with the learned potential PET-MAD, 64 runs (164 atoms): 1,989 to 6,169 s each on 4 vCPUs (AMD EPYC, Intel Xeon).", "r²SCAN relaxation in our DFT code, 128 runs (164 atoms): 141 to 1,187 s each on 16 vCPUs (AMD EPYC, Intel Xeon).", "HSE06 single point in our DFT code, 4 runs (164 atoms): 423 to 1,317 s each on 16 vCPUs (AMD EPYC, Intel Xeon)."]}